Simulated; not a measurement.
{"formula": "MgAu2Ge", "space_group": "P2_1/m", "property": "band gap", "method": {"name": "HSE06, without phonons or spin–orbit coupling", "program": "dft", "known_error": "In our tests HSE06 closed several narrow gaps, of up to 0.3 eV, and an optical one of 0.75 eV. A zero can also be false where the real crystal has a lower symmetry."}, "values": {"band_gap_eV": 0.0, "band_gap_with_spin_orbit_eV": null}, "structure": {"cell": {"a": 3.57, "b": 7.028, "c": 6.082, "beta": 106.26}, "sites": [["Mg", "2e", 0.0309, 0.25, 0.0633], ["Au", "4f", 0.3855, 0.044, 0.7617], ["Ge", "2e", 0.7628, 0.25, 0.5115]], "relaxed_in": "r²SCAN", "starting_structure": "a calculated one from the Alexandria database"}, "ground_state": {"method": "r²SCAN", "program": "dft", "energy_above_hull_meV_per_atom": 124, "band_gap_eV": 0.0, "band_gap_with_spin_orbit_eV": 0.0, "magnetic_order": "none"}, "notes_on_the_results": {"notes": ["HSE06 with spin–orbit coupling wasn't run, since so plain a metal would have no gap with it either."]}, "run_times": {"this_property": ["HSE06 single point with band energies (8 atoms, 108 k-points, bands at 12 k-points): 21 s on 16 vCPUs (AMD EPYC)."]}}